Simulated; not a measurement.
{"material": "amorphous BaO on SiGe₃", "family": "amorphous insulators on silicon, germanium and other cubic channels", "design": {"channel": "SiGe3", "host": "Ba", "guest": null, "share": 0.2, "nitrogen": 0}, "what": "one periodic stack of amorphous BaO and SiGe₃(001), with two interfaces", "formula": "Ba53Ge64O69Si24", "method": "A stack is periodic, with two abrupt interfaces on SiGe₃(001), and has no native oxide, interlayer, hydrogen or fixed charge. The insulator has just enough extra anions to take the electrons of the faces' cut bonds. The channel is an unstrained, ordered cell of eight atoms, and not a random alloy. The insulator was melted and quenched between the faces by the learned potential PET-MAD, with every mass set to 25 u, under restraints that keep the channel whole, its back bonds free of anions, the anions apart and the film unpolarised. Then r²SCAN relaxed it for up to about eight steps at one k-point, with the channel's inner planes held, and lined up the two sides by the potentials at their atoms. The insulator's edges are medians over 6 cells of the glass alone, which PET-MAD quenched and r²SCAN relaxed. They are from PBE0 with 1/ε∞ of exact exchange, in one snapshot of PET-MAD's zero-point and 300 K vibrations. The channel's edges are HSE06's at r²SCAN's lattice, with the valence edge raised as spin–orbit coupling raises r²SCAN's. The code is our DFT code, but for the channel's lattice and spin–orbit shift and the glass's ε∞, which are VASP's.", "check_against_measurements": {"summary": "This method failed its check, against internal photoemission from one group on 12 channels and photoemission from seven groups on silicon. Between channels, a change in the insulator's conduction edge over the channel's valence edge was 0.68 eV off (root mean square), where 0.5 was allowed and predicting no change gives 0.70. A change of insulator was 0.69 eV off for electrons, against 0.64, and 0.87 for holes, against 0.92. Without silica, both were about twice as far off as predicting no change. Against internal photoemission, the conduction edges of insulators other than silica lay 0.5 eV too low on silicon, on average, and 0.5 eV too high on germanium. Barriers for holes were 0.7 eV too high on average, and Al₂O₃'s and HfO₂'s on silicon 0.9 to 2.3 eV too high. Nine of the alloy channels weren't compared, SiGe among them. The channel's gap, which the barrier for electrons subtracts, is unchecked, as are the density, the permittivity and the bonds.", "properties": {}}, "caveats": ["The potential feels no long-range field, and it sets where the ions near the interface end up, and so the interface's dipole. Melting eight pairs again in r²SCAN moved their mean barriers by up to 0.7 eV, and the standard errors leave that out.", "A stack has a gap if r²SCAN gives it over 0.3 eV at its one k-point. The others are averaged in, and the mean is unsound if they are the majority.", "By our own rule, a cell is partly crystallised if its cations' strongest Bragg peak is over half a perfect crystal's. Glassy ones have 0.15 to 0.4 of it, and some lie between.", "The hybrid's gaps of these glasses can miss those of real films by about 2 eV either way. Silica's is 9.9 eV against a measured 8.9 (Afanas'ev and Stesmans, 2000)."], "this_stack": {"electron_barrier_ev": 1.316, "hole_barrier_ev": 1.563, "r2scan_gap_at_one_k_point_ev": 1.22}, "mean_of_all_stacks": {"electron_barrier_ev": 1.298, "hole_barrier_ev": 1.581, "percent_with_a_gap": 100.0}, "partly_crystallised": false, "strongest_bragg_peak_of_the_cations": 0.318, "mean_atom_of_the_channel_faces": {"bonds_to_insulator_anions": 2.0, "bonds_to_insulator_cations": 0.0, "bonds_along_the_face": 0.0, "share_with_under_four_bonds": 0.0}, "largest_force_left_ev_angstrom": 0.201, "quench_ps": 14.1, "structure_from_learned_potential": {"lattice_angstrom": [[11.229, 0.0, 0.0], [0.0, 11.229, 0.0], [0.0, 0.0, 39.046]], "sites_fractional": [["Ge", 0.987, 0.9819, 0.36], ["Ge", 0.274, 0.263, 0.3576], ["Ge", 0.0241, 0.5223, 0.3593], ["Ge", 0.2437, 0.7336, 0.3563], ["Ge", 0.5232, 0.0252, 0.3605], ["Ge", 0.7423, 0.239, 0.3582], ["Ge", 0.4853, 0.4829, 0.3596], ["Ge", 0.7744, 0.7613, 0.359], ["Ge", 0.382, 0.124, 0.3219], ["Ge", 0.3756, 0.6162, 0.3213], ["Ge", 0.8749, 0.1192, 0.3229], ["Ge", 0.8814, 0.6246, 0.322], ["Si", 0.1306, 0.3774, 0.3243], ["Si", 0.1306, 0.8785, 0.3237], ["Si", 0.6301, 0.3796, 0.3239], ["Si", 0.6302, 0.8776, 0.3256], ["Si", 0.2513, 0.0007, 0.2883], ["Si", 0.2476, 0.4964, 0.287], ["Si", 0.748, 0.9972, 0.288], ["Si", 0.7512, 0.5009, 0.2884], ["Ge", 0.0025, 0.2519, 0.2892], ["Ge", 0.0054, 0.7552, 0.2875], ["Ge", 0.5061, 0.2552, 0.2875], ["Ge", 0.5036, 0.7529, 0.2893], ["Ge", 0.1264, 0.1236, 0.2516], ["Ge", 0.3736, 0.3764, 0.2516], ["Ge", 0.1264, 0.6236, 0.2516], ["Ge", 0.3736, 0.8764, 0.2516], ["Ge", 0.6264, 0.1236, 0.2516], ["Ge", 0.8736, 0.3764, 0.2516], ["Ge", 0.6264, 0.6236, 0.2516], ["Ge", 0.8736, 0.8764, 0.2516], ["Ge", 0.0014, 0.9986, 0.2149], ["Ge", 0.2486, 0.2514, 0.2149], ["Ge", 0.0014, 0.4986, 0.2149], ["Ge", 0.2486, 0.7514, 0.2149], ["Ge", 0.5014, 0.9986, 0.2149], ["Ge", 0.7486, 0.2514, 0.2149], ["Ge", 0.5014, 0.4986, 0.2149], ["Ge", 0.7486, 0.7514, 0.2149], ["Ge", 0.3736, 0.1236, 0.1789], ["Ge", 0.3736, 0.6236, 0.1789], ["Ge", 0.8736, 0.1236, 0.1789], ["Ge", 0.8736, 0.6236, 0.1789], ["Si", 0.1264, 0.3764, 0.1789], ["Si", 0.1264, 0.8764, 0.1789], ["Si", 0.6264, 0.3764, 0.1789], ["Si", 0.6264, 0.8764, 0.1789], ["Si", 0.2486, 0.9986, 0.1438], ["Si", 0.2486, 0.4986, 0.1438], ["Si", 0.7486, 0.9986, 0.1438], ["Si", 0.7486, 0.4986, 0.1438], ["Ge", 0.0014, 0.2514, 0.1438], ["Ge", 0.0014, 0.7514, 0.1438], ["Ge", 0.5014, 0.2514, 0.1438], ["Ge", 0.5014, 0.7514, 0.1438], ["Ge", 0.1264, 0.1236, 0.1078], ["Ge", 0.3736, 0.3764, 0.1078], ["Ge", 0.1264, 0.6236, 0.1078], ["Ge", 0.3736, 0.8764, 0.1078], ["Ge", 0.6264, 0.1236, 0.1078], ["Ge", 0.8736, 0.3764, 0.1078], ["Ge", 0.6264, 0.6236, 0.1078], ["Ge", 0.8736, 0.8764, 0.1078], ["Ge", 0.9997, 0.0015, 0.0698], ["Ge", 0.2468, 0.2549, 0.0694], ["Ge", 0.9998, 0.5017, 0.0704], ["Ge", 0.2518, 0.7491, 0.0721], ["Ge", 0.4986, 0.0017, 0.0707], ["Ge", 0.7514, 0.2508, 0.0702], ["Ge", 0.5038, 0.4978, 0.0694], ["Ge", 0.7496, 0.7506, 0.0695], ["Ge", 0.3724, 0.1285, 0.0335], ["Ge", 0.37, 0.6213, 0.0345], ["Ge", 0.8724, 0.1241, 0.032], ["Ge", 0.8771, 0.6258, 0.0326], ["Si", 0.1264, 0.3851, 0.0334], ["Si", 0.1352, 0.879, 0.0374], ["Si", 0.6386, 0.3819, 0.0331], ["Si", 0.6266, 0.8804, 0.0351], ["Si", 0.2647, 0.9821, 0.0002], ["Si", 0.2288, 0.5248, 0.9972], ["Si", 0.7281, 0.0148, 0.9982], ["Si", 0.7787, 0.4855, 0.9958], ["Ge", 0.9839, 0.2753, 0.9977], ["Ge", 0.0295, 0.7428, 0.0009], ["Ge", 0.5269, 0.2363, 0.9998], ["Ge", 0.4793, 0.7718, 0.0012], ["O", 0.8789, 0.8725, 0.3756], ["Ba", 0.2954, 0.567, 0.433], ["O", 0.6377, 0.0831, 0.6393], ["O", 0.5564, 0.4067, 0.7773], ["O", 0.8768, 0.3865, 0.984], ["O", 0.3899, 0.9258, 0.8901], ["Ba", 0.2814, 0.815, 0.5103], ["O", 0.7677, 0.9599, 0.9622], ["O", 0.8695, 0.4115, 0.7982], ["O", 0.6215, 0.1102, 0.9883], ["Ba", 0.0979, 0.7433, 0.8388], ["O", 0.2159, 0.3865, 0.4677], ["Ba", 0.5615, 0.0259, 0.5074], ["O", 0.6885, 0.3929, 0.6735], ["O", 0.7588, 0.0968, 0.542], ["Ba", 0.925, 0.8891, 0.7544], ["Ba", 0.4236, 0.6073, 0.764], ["Ba", 0.9858, 0.3276, 0.8926], ["Ba", 0.4662, 0.8505, 0.8333], ["Ba", 0.2002, 0.332, 0.697], ["Ba", 0.4622, 0.4645, 0.5107], ["O", 0.8618, 0.7791, 0.5622], ["O", 0.0691, 0.8598, 0.7047], ["O", 0.3183, 0.7768, 0.3934], ["Ba", 0.0129, 0.2096, 0.7798], ["O", 0.969, 0.488, 0.3999], ["O", 0.7028, 0.9096, 0.4682], ["O", 0.6018, 0.3187, 0.4775], ["O", 0.3481, 0.0663, 0.4738], ["Ba", 0.7435, 0.366, 0.7402], ["Ba", 0.52, 0.5465, 0.6741], ["O", 0.6077, 0.5517, 0.5509], ["O", 0.5221, 0.5405, 0.3995], ["O", 0.7509, 0.922, 0.705], ["Ba", 0.0526, 0.511, 0.7699], ["Ba", 0.9205, 0.4316, 0.6587], ["Ba", 0.9117, 0.6485, 0.9183], ["Ba", 0.711, 0.9419, 0.59], ["Ba", 0.8058, 0.1098, 0.6773], ["O", 0.8216, 0.3558, 0.5982], ["O", 0.3717, 0.8898, 0.9875], ["O", 0.8374, 0.7449, 0.8693], ["Ba", 0.9807, 0.2002, 0.59], ["O", 0.2929, 0.4713, 0.964], ["Ba", 0.38, 0.2493, 0.7727], ["O", 0.2264, 0.6516, 0.5556], ["O", 0.7403, 0.6944, 0.3981], ["Ba", 0.9651, 0.6961, 0.433], ["Ba", 0.69, 0.7078, 0.5087], ["Ba", 0.7227, 0.2689, 0.8215], ["O", 0.2492, 0.134, 0.7244], ["Ba", 0.4512, 0.6954, 0.5874], ["Ba", 0.258, 0.936, 0.7553], ["Ba", 0.8777, 0.7979, 0.6637], ["Ba", 0.7911, 0.2993, 0.515], ["O", 0.2356, 0.1946, 0.3961], ["Ba", 0.612, 0.9717, 0.7572], ["O", 0.0295, 0.6245, 0.6386], ["Ba", 0.2044, 0.6961, 0.6801], ["O", 0.9553, 0.706, 0.7883], ["O", 0.091, 0.2854, 0.6405], ["Ba", 0.8016, 0.0578, 0.4286], ["Ba", 0.2613, 0.2449, 0.9462], ["O", 0.1982, 0.3493, 0.7971], ["Ba", 0.5147, 0.5096, 0.9465], ["Ba", 0.9764, 0.0129, 0.9369], ["Ba", 0.9089, 0.9592, 0.5131], ["Ba", 0.0446, 0.2847, 0.4261], ["Ba", 0.2554, 0.4526, 0.8511], ["O", 0.0893, 0.9126, 0.8866], ["O", 0.2978, 0.8543, 0.6437], ["O", 0.073, 0.5477, 0.8759], ["Ba", 0.5163, 0.8953, 0.6689], ["O", 0.1172, 0.3367, 0.5518], ["O", 0.8065, 0.2767, 0.3975], ["O", 0.4739, 0.6483, 0.4749], ["O", 0.7286, 0.5438, 0.9614], ["Ba", 0.7286, 0.4694, 0.4289], ["O", 0.5457, 0.857, 0.5475], ["Ba", 0.0848, 0.5222, 0.5099], ["O", 0.03, 0.2337, 0.9564], ["O", 0.4681, 0.9955, 0.4015], ["Ba", 0.243, 0.973, 0.4216], ["O", 0.5079, 0.7353, 0.9579], ["O", 0.6291, 0.7224, 0.6345], ["O", 0.6873, 0.8529, 0.8037], ["O", 0.419, 0.4762, 0.6237], ["O", 0.0059, 0.8025, 0.96], ["O", 0.9884, 0.3736, 0.7214], ["O", 0.8732, 0.1719, 0.8615], ["O", 0.3801, 0.3702, 0.375], ["Ba", 0.2362, 0.8123, 0.9268], ["Ba", 0.0777, 0.8063, 0.5866], ["Ba", 0.7713, 0.5895, 0.5922], ["O", 0.1316, 0.6337, 0.3746], ["Ba", 0.2214, 0.0641, 0.8532], ["O", 0.4429, 0.8193, 0.7303], ["O", 0.1981, 0.2626, 0.8854], ["O", 0.31, 0.6832, 0.8176], ["O", 0.6319, 0.1349, 0.3754], ["O", 0.2033, 0.0212, 0.9648], ["Ba", 0.7711, 0.6428, 0.8172], ["Ba", 0.5413, 0.9559, 0.9349], ["Ba", 0.612, 0.2984, 0.6178], ["O", 0.9443, 0.9863, 0.6347], ["Ba", 0.1718, 0.1764, 0.5085], ["O", 0.9417, 0.1708, 0.4766], ["O", 0.1556, 0.7078, 0.4672], ["O", 0.0636, 0.9946, 0.8004], ["O", 0.1167, 0.9639, 0.5367], ["Ba", 0.5436, 0.7768, 0.4237], ["O", 0.8626, 0.5604, 0.4765], ["O", 0.7775, 0.155, 0.7666], ["Ba", 0.8738, 0.955, 0.8433], ["O", 0.138, 0.6309, 0.9851], ["Ba", 0.1563, 0.0214, 0.6646], ["Ba", 0.4414, 0.2258, 0.4358], ["Ba", 0.2006, 0.4618, 0.6014], ["O", 0.4896, 0.282, 0.9582], ["O", 0.3111, 0.5244, 0.715], ["O", 0.3961, 0.037, 0.8009], ["O", 0.0225, 0.0359, 0.4008]]}, "structure_after_r2scan": {"lattice_angstrom": [[11.229, 0.0, 0.0], [0.0, 11.229, 0.0], [0.0, 0.0, 39.046]], "sites_fractional": [["Ge", 0.9773, 0.9803, 0.3602], ["Ge", 0.2661, 0.263, 0.3566], ["Ge", 0.0183, 0.5213, 0.3593], ["Ge", 0.2365, 0.733, 0.3562], ["Ge", 0.5165, 0.0243, 0.3604], ["Ge", 0.7364, 0.2369, 0.3578], ["Ge", 0.4767, 0.4811, 0.3601], ["Ge", 0.7657, 0.7601, 0.3585], ["Ge", 0.377, 0.1242, 0.3217], ["Ge", 0.3709, 0.6168, 0.3215], ["Ge", 0.8706, 0.1194, 0.3224], ["Ge", 0.8759, 0.6239, 0.3222], ["Si", 0.126, 0.3786, 0.3237], ["Si", 0.1259, 0.8795, 0.3242], ["Si", 0.6256, 0.3802, 0.3245], ["Si", 0.6247, 0.8777, 0.3253], ["Si", 0.2488, 0.9993, 0.2879], ["Si", 0.2463, 0.496, 0.2866], ["Si", 0.7458, 0.9957, 0.2876], ["Si", 0.7486, 0.4993, 0.2881], ["Ge", 0.0008, 0.2507, 0.2885], ["Ge", 0.0032, 0.7534, 0.2876], ["Ge", 0.5044, 0.2541, 0.2875], ["Ge", 0.5013, 0.7513, 0.2887], ["Ge", 0.1264, 0.1236, 0.2516], ["Ge", 0.3736, 0.3764, 0.2516], ["Ge", 0.1264, 0.6236, 0.2516], ["Ge", 0.3736, 0.8764, 0.2516], ["Ge", 0.6264, 0.1236, 0.2516], ["Ge", 0.8736, 0.3764, 0.2516], ["Ge", 0.6264, 0.6236, 0.2516], ["Ge", 0.8736, 0.8764, 0.2516], ["Ge", 0.0014, 0.9986, 0.2149], ["Ge", 0.2486, 0.2514, 0.2149], ["Ge", 0.0014, 0.4986, 0.2149], ["Ge", 0.2486, 0.7514, 0.2149], ["Ge", 0.5014, 0.9986, 0.2149], ["Ge", 0.7486, 0.2514, 0.2149], ["Ge", 0.5014, 0.4986, 0.2149], ["Ge", 0.7486, 0.7514, 0.2149], ["Ge", 0.3736, 0.1236, 0.1789], ["Ge", 0.3736, 0.6236, 0.1789], ["Ge", 0.8736, 0.1236, 0.1789], ["Ge", 0.8736, 0.6236, 0.1789], ["Si", 0.1264, 0.3764, 0.1789], ["Si", 0.1264, 0.8764, 0.1789], ["Si", 0.6264, 0.3764, 0.1789], ["Si", 0.6264, 0.8764, 0.1789], ["Si", 0.2486, 0.9986, 0.1438], ["Si", 0.2486, 0.4986, 0.1438], ["Si", 0.7486, 0.9986, 0.1438], ["Si", 0.7486, 0.4986, 0.1438], ["Ge", 0.0014, 0.2514, 0.1438], ["Ge", 0.0014, 0.7514, 0.1438], ["Ge", 0.5014, 0.2514, 0.1438], ["Ge", 0.5014, 0.7514, 0.1438], ["Ge", 0.1264, 0.1236, 0.1078], ["Ge", 0.3736, 0.3764, 0.1078], ["Ge", 0.1264, 0.6236, 0.1078], ["Ge", 0.3736, 0.8764, 0.1078], ["Ge", 0.6264, 0.1236, 0.1078], ["Ge", 0.8736, 0.3764, 0.1078], ["Ge", 0.6264, 0.6236, 0.1078], ["Ge", 0.8736, 0.8764, 0.1078], ["Ge", 0.0007, 0.9998, 0.0706], ["Ge", 0.2485, 0.2524, 0.07], ["Ge", 0.9995, 0.5009, 0.0708], ["Ge", 0.2526, 0.7478, 0.0727], ["Ge", 0.4988, 0.0009, 0.0712], ["Ge", 0.7517, 0.2491, 0.0707], ["Ge", 0.5046, 0.4957, 0.0702], ["Ge", 0.75, 0.7498, 0.0702], ["Ge", 0.3725, 0.1248, 0.0335], ["Ge", 0.3697, 0.6174, 0.0356], ["Ge", 0.8723, 0.1207, 0.033], ["Ge", 0.8743, 0.6241, 0.0329], ["Si", 0.1264, 0.3809, 0.0345], ["Si", 0.1344, 0.8761, 0.0382], ["Si", 0.6354, 0.3769, 0.0337], ["Si", 0.6264, 0.879, 0.0361], ["Si", 0.2661, 0.9759, 0.001], ["Si", 0.2284, 0.5196, 0.9986], ["Si", 0.7273, 0.0131, 0.9993], ["Si", 0.776, 0.4798, 0.997], ["Ge", 0.9839, 0.2709, 0.9995], ["Ge", 0.0301, 0.7386, 0.0022], ["Ge", 0.5263, 0.2304, 0.9994], ["Ge", 0.48, 0.7679, 0.0033], ["O", 0.8707, 0.8697, 0.3755], ["Ba", 0.2742, 0.5641, 0.4321], ["O", 0.6068, 0.0762, 0.6419], ["O", 0.5105, 0.3965, 0.783], ["O", 0.8766, 0.3822, 0.9868], ["O", 0.3997, 0.9055, 0.8936], ["Ba", 0.2554, 0.8047, 0.5098], ["O", 0.7755, 0.9536, 0.9648], ["O", 0.8173, 0.4159, 0.8007], ["O", 0.6217, 0.106, 0.9872], ["Ba", 0.0685, 0.7394, 0.8402], ["O", 0.2203, 0.3701, 0.4687], ["Ba", 0.5328, 0.0219, 0.5051], ["O", 0.6426, 0.3907, 0.6764], ["O", 0.7283, 0.0899, 0.542], ["Ba", 0.9046, 0.8769, 0.754], ["Ba", 0.3838, 0.5959, 0.7662], ["Ba", 0.9648, 0.3256, 0.8941], ["Ba", 0.4344, 0.8446, 0.8328], ["Ba", 0.1522, 0.3161, 0.6995], ["Ba", 0.4316, 0.4635, 0.5115], ["O", 0.8183, 0.774, 0.5618], ["O", 0.0489, 0.8468, 0.7043], ["O", 0.3075, 0.7725, 0.3942], ["Ba", 0.9533, 0.2045, 0.79], ["O", 0.9677, 0.4828, 0.4], ["O", 0.6833, 0.9013, 0.4685], ["O", 0.5789, 0.3198, 0.478], ["O", 0.3167, 0.0569, 0.474], ["Ba", 0.6989, 0.3596, 0.7426], ["Ba", 0.4789, 0.5477, 0.6758], ["O", 0.5651, 0.5549, 0.5539], ["O", 0.5085, 0.5381, 0.4003], ["O", 0.7311, 0.9194, 0.7081], ["Ba", 0.0115, 0.4982, 0.7707], ["Ba", 0.8767, 0.4257, 0.6608], ["Ba", 0.8965, 0.6505, 0.9208], ["Ba", 0.6708, 0.9362, 0.5899], ["Ba", 0.7821, 0.104, 0.6776], ["O", 0.7789, 0.3469, 0.6032], ["O", 0.3717, 0.8822, 0.9887], ["O", 0.8066, 0.7528, 0.8743], ["Ba", 0.9371, 0.1909, 0.5921], ["O", 0.2906, 0.4661, 0.9652], ["Ba", 0.3395, 0.2413, 0.7717], ["O", 0.1898, 0.6407, 0.5551], ["O", 0.7267, 0.6923, 0.3969], ["Ba", 0.9396, 0.6884, 0.4342], ["Ba", 0.654, 0.705, 0.5111], ["Ba", 0.6702, 0.276, 0.8252], ["O", 0.2328, 0.1148, 0.7186], ["Ba", 0.4051, 0.6952, 0.5904], ["Ba", 0.2309, 0.9267, 0.7528], ["Ba", 0.8438, 0.7905, 0.6635], ["Ba", 0.7683, 0.2923, 0.5147], ["O", 0.2196, 0.1958, 0.3945], ["Ba", 0.5846, 0.9671, 0.7591], ["O", 0.9907, 0.6161, 0.6378], ["Ba", 0.1718, 0.6755, 0.6781], ["O", 0.9234, 0.6967, 0.7902], ["O", 0.0468, 0.2818, 0.6426], ["Ba", 0.7799, 0.0499, 0.4276], ["Ba", 0.2554, 0.2386, 0.9454], ["O", 0.1546, 0.3344, 0.7988], ["Ba", 0.5102, 0.5034, 0.9475], ["Ba", 0.9792, 0.0069, 0.9373], ["Ba", 0.8736, 0.9519, 0.5126], ["Ba", 0.0252, 0.274, 0.4252], ["Ba", 0.2265, 0.4481, 0.85], ["O", 0.0888, 0.9037, 0.8885], ["O", 0.2816, 0.8325, 0.6439], ["O", 0.0454, 0.5408, 0.8779], ["Ba", 0.4901, 0.8874, 0.6719], ["O", 0.0693, 0.324, 0.5519], ["O", 0.7987, 0.2725, 0.3974], ["O", 0.4412, 0.65, 0.4752], ["O", 0.7258, 0.534, 0.962], ["Ba", 0.7066, 0.4568, 0.4303], ["O", 0.5098, 0.8576, 0.5462], ["Ba", 0.0622, 0.509, 0.5088], ["O", 0.0269, 0.2276, 0.9583], ["O", 0.4626, 0.9908, 0.401], ["Ba", 0.2327, 0.9729, 0.4188], ["O", 0.5145, 0.7236, 0.9612], ["O", 0.6019, 0.7199, 0.6369], ["O", 0.6539, 0.8512, 0.8081], ["O", 0.3674, 0.4898, 0.6265], ["O", 0.0064, 0.7979, 0.9615], ["O", 0.9361, 0.359, 0.7238], ["O", 0.8559, 0.1768, 0.8573], ["O", 0.3721, 0.3677, 0.3747], ["Ba", 0.2365, 0.806, 0.927], ["Ba", 0.0345, 0.7948, 0.5845], ["Ba", 0.7296, 0.5829, 0.5943], ["O", 0.122, 0.6357, 0.3738], ["Ba", 0.1851, 0.0641, 0.8496], ["O", 0.4177, 0.8069, 0.7337], ["O", 0.1759, 0.2554, 0.8867], ["O", 0.278, 0.6671, 0.8216], ["O", 0.6269, 0.132, 0.374], ["O", 0.2027, 0.0161, 0.9661], ["Ba", 0.7417, 0.6398, 0.8208], ["Ba", 0.5656, 0.9215, 0.9321], ["Ba", 0.5729, 0.2906, 0.6218], ["O", 0.9145, 0.9766, 0.6345], ["Ba", 0.1388, 0.1604, 0.5099], ["O", 0.9143, 0.1615, 0.4757], ["O", 0.1298, 0.6892, 0.4676], ["O", 0.0252, 0.9844, 0.8028], ["O", 0.0841, 0.951, 0.5366], ["Ba", 0.5295, 0.7714, 0.4239], ["O", 0.8408, 0.5448, 0.4763], ["O", 0.7245, 0.1552, 0.7735], ["Ba", 0.8305, 0.9531, 0.8428], ["O", 0.1366, 0.6253, 0.9875], ["Ba", 0.1347, 0.0028, 0.6627], ["Ba", 0.4002, 0.2399, 0.4407], ["Ba", 0.1537, 0.4548, 0.602], ["O", 0.4853, 0.28, 0.9587], ["O", 0.2638, 0.5102, 0.7185], ["O", 0.3568, 0.0322, 0.8013], ["O", 0.0095, 0.0359, 0.4009]]}, "definitions": "The barrier for holes is the channel's valence edge less the insulator's, and that for electrons is the insulator's conduction edge less the channel's. By our own rule, the glass's valence edge passes over one filled level for every 20 anions, which in oxides usually puts it 0.2 to 0.7 eV under the highest, and with nitrogen can put it further. Its conduction edge passes over up to as many empty levels that are spread over fewer than ten atoms.", "run_times": ["r²SCAN and HSE06 on the channel's crystal in our DFT code (8 atoms): 227 s on 16 vCPUs (AMD EPYC).", "melt, quench and vibrations of the glass with PET-MAD, 6 runs (88 atoms): 935 to 1,506 s each on 4 vCPUs (AMD EPYC).", "r²SCAN relaxation of the glass in our DFT code, 6 runs (88 atoms): 201 to 2,735 s each on 16 vCPUs (AMD EPYC, Intel Xeon).", "levels of the glass in our DFT code, once with HSE06 and twice with dielectric-dependent PBE0, 6 runs (88 atoms): 299 to 526 s each on 16 vCPUs (AMD EPYC, Intel Xeon).", "melt and quench of the insulator on the channel with PET-MAD, 10 runs (210 atoms): 761 to 1,339 s each on 16 vCPUs (AMD EPYC, Intel Xeon).", "r²SCAN relaxation of the stack in our DFT code, 10 runs (210 atoms): 324 to 861 s each on 16 vCPUs (AMD EPYC, Intel Xeon)."]}